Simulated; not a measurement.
{"formula": "Ba3Lu4O9", "space_group": "R32", "property": "relaxed structure and formation energy", "method": {"name": "r²SCAN", "program": "dft", "known_error": "On oxides and halides in our tests, it missed measured formation enthalpies by 0.07 eV per atom and volumes by 1% on average. Its competing phases and elements may have used one too. Put on one zero, their energies agreed within 0.13 meV per atom in nine of ten, but about one magnetic run in fifty ended in another state."}, "notes": ["A learned potential took the relaxation's first steps, and DFT finished it. No distortion of lower symmetry was looked for, except any that an order of spins or orbitals brings, so the crystal may be unstable against one.", "The hull is built from a list of measured and predicted phases of these elements, in the same method. Most of those were relaxed by a learned potential and then loosely by DFT, which in a few left the potential's cell as it was.", "A label such as Ba1 counts that element's sites, in the structure's order.", "The formation energy is relative to bcc Ba, hcp Lu (ferromagnetic in r²SCAN, unlike the real metal; the moments lower that metal by about 25 meV per Lu atom) and O₂ molecules.", "The gap in r²SCAN is typically 20 to 30% too narrow, by our tests."], "values": {"formation_energy_eV_per_atom": -3.478, "energy_above_hull_meV_per_atom": 8, "cohesive_energy_eV_per_atom": 6.54, "band_gap_eV": 3.6, "gap_is_direct": true, "least_direct_gap_eV": 3.6, "density_g_per_cm3": 8.06, "volume_Å3_per_atom": 16.16, "magnetic_order": "none", "dimensions_of_bonding": 3, "is_polar": false, "nearest_neighbours_Å": {"Lu–O": 2.16, "Ba–O": 2.7}, "neighbours": {"Ba1": "12 O (3 at 2.70, 6 at 3.29 and 3 at 3.30 Å) [distorted BaO₁₂ cuboctahedron]", "Ba2": "9 O (3 at 2.75, 3 at 2.80 and 3 at 3.33 Å)", "Lu1": "6 O (3 at 2.16 and 3 at 2.36 Å) [LuO₆ trigonal prism]", "Lu2": "6 O (3 at 2.17 and 3 at 2.24 Å) [LuO₆ octahedron, angles 82 to 95°]", "O1": "2 Lu at 2.17 Å (164° apart) and 4 Ba (1 at 2.70, 2 at 2.75 and 1 at 3.30 Å)", "O2": "3 Lu (1 at 2.16, 1 at 2.24 and 1 at 2.36 Å) and 3 Ba (1 at 2.80, 1 at 3.29 and 1 at 3.33 Å)"}, "shortest_distances_of_other_pairs_Å": {"Lu–Lu": 3.11, "Ba–Lu": 3.39}, "lowest_mixture_of_other_formulas": [{"formula": "BaLu2O4", "space_group": "Pnma", "share_of_atoms": 0.875, "formation_energy_eV_per_atom": -3.576, "structure_is_from": "the Materials Project"}, {"formula": "BaO", "space_group": "Fm-3m", "share_of_atoms": 0.125, "formation_energy_eV_per_atom": -2.759, "structure_is_from": "the Materials Project"}], "energy_above_that_mixture_meV_per_atom": -4}, "measured": ["Measured on Ba3Lu4O9 (R3): band gap 5.64 eV (powder, diffuse reflectance).", "Measured on Ba3Lu4O9 (R3): volume 16.24 Å³/atom (diffraction)."], "structure": {"cell": {"a": 5.999, "c": 24.889}, "sites": [["Ba", "3a", 0, 0, 0], ["Ba", "6c", 0, 0, 0.4183], ["Lu", "6c", 0, 0, 0.157], ["Lu", "6c", 0, 0, 0.2819], ["O", "9d", 0.5498, 0, 0], ["O", "18f", 0.0121, 0.4611, 0.4436]], "relaxed_in": "r²SCAN", "before_relaxation": {"source": "a calculated one from the Open Quantum Materials Database", "space_group": "R32", "cell": {"a": 5.984, "c": 24.74}, "sites": [["Ba", "3a", 0, 0, 0], ["Ba", "6c", 0, 0, 0.4194], ["Lu", "6c", 0, 0, 0.1571], ["Lu", "6c", 0, 0, 0.2822], ["O", "9d", 0.5494, 0, 0], ["O", "18f", 0.0128, 0.4599, 0.4437]]}}, "notes_on_the_results": {"notes": ["Through its 12 O, Ba1 shares faces with 6 Ba and 8 Lu, and corners with 6 Ba and 6 Lu. Through its 9 O, Ba2 shares faces with 3 Ba and 4 Lu, edges with 6 Lu, and corners with 9 Ba. Through its 6 O, Lu1 shares faces with 1 Ba and 1 Lu, edges with 6 Ba and 3 Lu, and corners with 3 Ba and 3 Lu (Lu–O–Lu 164°). Through its 6 O, Lu2 shares faces with 7 Ba and 1 Lu, and corners with 6 Lu (Lu–O–Lu 164°).", "The crystal lies 8 meV per atom above another structure of this formula, one from the Materials Project in space group R3. That structure has a formation energy of −3.486 eV per atom and 16.1 Å³ per atom, and is listed with 16 atoms in its primitive cell. On its own mesh of k-points, that structure's gap is 4.0 eV in r²SCAN. The Materials Project or the COD lists a sample in that space group.", "No moments survive from a start with parallel spins.", "The band gap is direct, at Γ."]}, "run_times": {"relaxation_and_ground_state": ["r²SCAN single point, 2 runs (16 atoms): 24 s (49 k-points, spin-polarised) and 26 s (196 k-points) on 4 vCPUs (AMD EPYC).", "r²SCAN relaxation (16 atoms, 49 k-points, 6 steps): 22 s on 4 vCPUs (AMD EPYC).", "r²SCAN single point with band energies, 2 runs (16 atoms, 49 k-points): 13 s (bands at 3 k-points) and 38 s (bands at 39 k-points) on 4 vCPUs (AMD EPYC).", "Together these used 8.2 vCPU-minutes."]}}